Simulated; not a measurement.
{"formula": "PtSn4", "space_group": "Ccce", "property": "Mössbauer parameters", "of": {"nucleus": "119Sn"}, "method": {"name": "r²SCAN", "program": "dft", "known_error": "In our tests its isomer shifts missed 27 measured ones by 0.12 mm/s on average, and its splittings were typically a quarter off, and too large for tin(II)."}, "notes": ["The parameters are for atoms at rest. The splitting has the sign of eQVzz, for the excited nucleus's tabulated quadrupole moment Q of −132 mb (Stone, IAEA, INDC(NDS)-0833, 2021).", "The isomer shift is against CaSnO₃ or SnO₂, from the density at the nucleus by a straight line that is fitted to measured shifts. How well it ranks similar crystals hasn't been tested.", "Spin–orbit coupling is left out, which can move the gradients at and beside Pt and Sn. In our tests it moved some heavy elements' by next to nothing, and Bi's in Bi₂Se₃ by over half.", "The remaining notes are on the crystal's structure and ground state.", "r²SCAN puts grey tin, the reference for Sn, about 0.1 eV per atom too far below white tin, the metal (against the real difference in Mehl et al., arXiv:2010.07168). So a metal's formation energy can be about 0.1 eV too high for each Sn atom, as our fit to measured intermetallics also finds, with a wide scatter. That changes its energy above the hull only where elemental Sn is a competing phase."], "structure": {"origin_choice": 2, "cell": {"a": 6.465, "b": 11.516, "c": 6.433}, "sites": [["Pt", "4a", 0, 0.25, 0.25], ["Sn", "16i", 0.1679, 0.1241, 0.5848]], "relaxed_in": "r²SCAN", "starting_structure": "a measured one from the Crystallography Open Database"}, "values": {"sites": {"Sn": {"isomer_shift_mm_per_s": 2.39, "quadrupole_splitting_mm_per_s": -0.25, "Vzz_1e21_V_per_m2": 2.82, "asymmetry": 0.71, "Vzz_axis": "at 50° to its shortest bond (to Pt)"}}}, "ground_state": {"method": "r²SCAN", "program": "dft", "energy_above_hull_meV_per_atom": 43, "magnetic_order": "none"}, "notes_on_the_results": {"notes": ["By Löwdin's projections, Sn's valence shell holds 1.56 s and 2.46 p electrons, of which the p orbital along the axis of Vzz holds 0.79 electrons, and the two across it 0.83 each on average. These counts move charge from anions to cations, so they compare only between sites with like neighbours, and to about 0.03 electron. So small an imbalance says little about the gradient. In a few test crystals an s electron was worth about +3.6 mm/s of shift, and a p electron −0.4."]}, "run_times": {"this_property": ["r²SCAN single point with electric field gradients, 2 runs (10 atoms): 9 s (800 k-points) and 29 s (1,800 k-points) on 16 vCPUs.", "r²SCAN single point (10 atoms, 448 k-points): 44 s on 4 vCPUs (Intel Xeon).", "Together these used 13 vCPU-minutes."]}}